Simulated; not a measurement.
{"formula": "PbUO4", "space_group": "Pbcm", "property": "point defect", "of": {"defect": "F on O's site", "site": ["O", "8e", 0.2963, 0.0863, 0.5782]}, "method": {"name": "HSE06 supercell at one k-point, with the atoms held where r²SCAN left them after a search in PBEsol, and corrected for its size", "program": "VASP 6.6.1, with our DFT code for the band gap and the permittivities, and pydefect 0.10.1 for the correction"}, "notes": ["Only the nearest neighbours are listed, so longer bonds may be left out.", "In such a compound of Pb, HSE06's gap may be too wide as well as too narrow, and the levels' depths err with it.", "The remaining notes are on the crystal's structure and ground state.", "Where empty 5f levels set the gap, that in r²SCAN can be far narrower than a hybrid functional's, and we haven't tested it against measurement.", "With spin–orbit coupling a gap in r²SCAN is usually too narrow, so it needn't be nearer the real one than the gap without."], "caution": "Some of these results are doubtful; see the notes after them.", "values": {"host_band_gap_eV": 3.14, "stable_charges": [1, 0], "transition_levels": [{"charges": "+1/0", "above_valence_band_eV": 1.6, "below_conduction_band_eV": 1.54}]}, "structure": {"cell": {"a": 5.586, "b": 7.98, "c": 8.248}, "sites": [["Pb", "4d", 0.4947, 0.2049, 0.25], ["U", "4a", 0, 0, 0], ["O", "4c", 0.8425, 0.25, 0], ["O", "4d", 0.1357, 0.0395, 0.25], ["O", "8e", 0.2963, 0.0863, 0.5782]], "relaxed_in": "r²SCAN", "starting_structure": "a calculated one from the Materials Project"}, "ground_state": {"method": "r²SCAN", "program": "our DFT code", "energy_above_hull_meV_per_atom": 0, "magnetic_order": "none"}, "notes_on_the_results": {"notes": ["Charges from +1 to −1 were calculated, in a supercell of 48 atoms whose images lie 9.7 Å apart. There, at one mean-value k-point, away from Γ, VASP relaxed eleven defect structures with PBEsol, and then, with r²SCAN, the best at each charge that the defect held. A relaxation stops, often at its first step in the second functional, once it is predicted to gain under 4 meV more in the first or 8 meV in the second, and that gain is counted. One that runs out of steps may have up to 50 meV left. The size correction (after Kumagai and Oba) uses a static permittivity of 24 to 52 by axis. Of three sites it is on the one that is lowest at a charge of +1, by 0.05 and 0.10 eV in PBEsol. Its other charges were started only there, and on another site its levels may differ.", "VASP then ran HSE06 on two of the defect's structures and on the perfect cell, with the atoms held. Those are the states that were stable in r²SCAN or might become so, and the hybrid hasn't tested any other charge. The valence-band top is the perfect cell's highest level, moved by r²SCAN's step from its k-point to the true top, and the gap of 3.1 eV is HSE06's by our DFT code. These values leave out spin–orbit coupling, which narrows the ground state's gap by 0.31 eV.", "As the Fermi level rises through the gap, the defect's charge goes from +1 to 0. (+1/0) lies 1.60 eV above the valence-band top and 1.54 eV below the conduction-band bottom. No negative state was found to be stable in the gap.", "Counting from the valence-band top, the study from r²SCAN's energies, in the same gap, has (+1/0) at 1.63 eV.", "At a charge of +1, it has 1 U at 2.16 Å and 1 Pb at 2.59 Å, where O had 1 U at 1.90 Å and 1 Pb at 2.45 Å. At a charge of 0, with one unpaired electron and 90% of the atoms' spin on one U, it has 1 U at 2.19 Å and 1 Pb at 2.56 Å, where O had 1 U at 1.90 Å and 1 Pb at 2.45 Å.", "Much of the conduction-band bottom lies on U, whose 5f levels r²SCAN misplaces, so the defect's levels are less sure than usual. At a charge of −1 the extra electrons spread widely from each of the search's usual starting structures that settled in PBEsol, whose conduction band lies too low. A DX centre isn't ruled out."], "on_the_method": {"known_error": "Twenty donors' levels were 0.13 eV from measured ones on average, but the eight deeper than 0.1 eV were 0.3 off and the worst 1.2."}}, "run_times": {"this_property": ["Our DFT code, r²SCAN single point (24 atoms, 24 k-points): 27 s on 4 vCPUs (AMD EPYC).", "Our DFT code, HSE06 single point (24 atoms, 36 k-points): 97 s on 16 vCPUs (AMD EPYC).", "Our DFT code, r²SCAN single point with band energies (24 atoms, 54 k-points, bands at 4 k-points): 12 s on 4 vCPUs (AMD EPYC).", "Our DFT code, r²SCAN DFPT Γ-point phonons, permittivity and Born charges with their ground state (24 atoms, 48 k-points, 192-point k-mesh for the field's response in a reduced basis): 17 min on 16 vCPUs (AMD EPYC).", "pydefect, finite-size charge corrections, 12 runs: 2 to 4 s each on 4 vCPUs, summing to 34 s.", "Its runs, timed or not, include those on the perfect crystal, and the semilocal search for the defect's structures."]}}